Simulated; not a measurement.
{"formula": "Ba3Ag4In4", "space_group": "C2/m", "property": "orbital make-up of the electronic states", "method": {"name": "r²SCAN, with Löwdin's projections of the states", "program": "our DFT code", "known_error": "In our tests on 61 crystals, our DFT code and VASP agreed within 0.05 eV on a centre and 1 point on a share nine times in ten, but another choice of orbitals often changes a share by 10 to 60% of itself, and typically moves a centre by 0.1 eV, or by 0.3 for an early metal's d and 0.7 for a metal's p."}, "notes": ["Our DFT code projects the states on free atoms' orbitals, made orthogonal by Löwdin's method, and our own script averages over energy, so counts and shares are approximate.", "A shell's centre is the mean energy of the middle 80% of its filled states, over all its element's atoms, and its marks are the means around their 10% and 90% points. Its count includes its share of the bonds, so a formally empty shell has one too.", "Energies are from the Fermi level, and states are counted down to −12 eV, or −17 for Ba 5p, In 5s and In 5p. A shell may have gaps between its marks, so its centre is a mean and needn't be a level. Weight in a distant band can pull a mark far out, and the centre too.", "Densities of states are of both spins, and are converged to about 5%, except beside narrow peaks and in dips. Those at the Fermi level are averaged over about 0.1 eV, so beside a steep edge they take in its tail.", "The rest of the states lies in shells that aren't named, such as most elements' outer s, or in no orbital, as between the atoms. Most metals' empty p shells aren't projected on, so their neighbours' counts and shares take in part of that weight.", "The empty d shell of Ba is projected on for the shares, and not for the counts.", "The d shell of Ba is wide enough to take in part of the neighbours' states, so its weight at the Fermi level can be too high.", "These states are calculated without spin–orbit coupling, which would split Ba 5p and In 5p."], "structure": {"cell": {"a": 28.313, "b": 4.659, "c": 5.089, "beta": 96.78}, "sites": [["Ba", "2a", 0, 0, 0], ["Ba", "4i", 0.1502, 0, 0.6222], ["Ag", "4i", 0.2521, 0, 0.3323], ["Ag", "4i", 0.3993, 0, 0.93], ["In", "4i", 0.2953, 0, 0.8667], ["In", "4i", 0.4477, 0, 0.4652]], "relaxed_in": "r²SCAN", "starting_structure": "a calculated one from the Alexandria database"}, "values": {"filled_shells": {"Ba 5p": {"electrons_per_atom": 6.0, "centre_eV": -14.0, "lower_mark_eV": -14.1, "upper_mark_eV": -13.9}, "Ag 4d": {"electrons_per_atom": 9.8, "centre_eV": -4.92, "lower_mark_eV": -5.7, "upper_mark_eV": -4.4}, "In 5s": {"electrons_per_atom": 1.5, "centre_eV": -5.33, "lower_mark_eV": -7.0, "upper_mark_eV": -1.8}, "In 5p": {"electrons_per_atom": 2.7, "centre_eV": -1.74, "lower_mark_eV": -5.7, "upper_mark_eV": -0.2}}, "states_at_the_fermi_level_per_eV_per_atom": 0.6, "mean_states_per_eV_per_atom_in_ranges_from_the_fermi_level": {"−1.5 to 0 eV": 0.51, "−0.3 to 0 eV": 0.62, "0 to 0.3 eV": 0.57, "0 to 1.5 eV": 0.57}, "shares_at_the_fermi_level_percent": {"In 5p": 57, "Ba 5d": 27, "Ag 4d": 3, "In 5s": 2, "the rest": 10}, "states_at_the_fermi_level_per_eV_per_atom_of_its_element": {"Ba 5d": 0.6, "Ag 4d": 0.056, "In 5s": 0.041, "In 5p": 0.95}}, "ground_state": {"method": "r²SCAN", "program": "our DFT code", "energy_above_hull_meV_per_atom": 55, "magnetic_order": "none"}, "notes_on_the_results": {"notes": ["Within 1.5 eV of the Fermi level the density of states, per eV and atom and averaged over about 0.1 eV, is highest (0.69) at +0.50 eV. Within 1.5 eV of the Fermi level it is lowest (0.25) at the lower end of that range.", "The remaining notes are on the crystal's structure and ground state.", "The crystal's relaxation began in space group P-1 with 11 atoms in the primitive cell, and ended within 0.03 Å of the higher symmetry of space group C2/m."]}, "run_times": {"this_property": ["Our DFT code, r²SCAN single point with density of states, 2 runs (11 atoms, 168 k-points, 910-point k-mesh for the density of states): 68 s to 3.1 min each on 16 vCPUs.", "Of these, the runs added for the analysis of the shells (methods run: r²SCAN) used 50 vCPU-minutes.", "Of these, the runs added for the analysis of the Fermi level (methods run: r²SCAN) used 18 vCPU-minutes.", "A calculation may also rest on runs that weren't added for it."]}}